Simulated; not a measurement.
{"formula": "Rb5AuAs2", "space_group": "P6_3/mmc", "property": "band gap under pressure", "method": {"name": "r²SCAN+rVV10, from cells of slightly less and more volume with the shape and atoms relaxed, at 0 K", "program": "dft", "known_error": "In our tests of r²SCAN on nine mostly stiff crystals without moments, the gap's dE/d ln V was on average 1.0 eV from the measured one and its dE/dP 7 meV per GPa, though a soft crystal's error per GPa can be many times that."}, "notes": ["The slopes leave out spin–orbit coupling, which can change them."], "caution": "Some of these results are doubtful; see the notes after them.", "structure": {"cell": {"a": 5.927, "c": 19.702}, "sites": [["Rb", "2c", "1/3", "2/3", 0.25], ["Rb", "4e", 0, 0, 0.1512], ["Rb", "4f", "1/3", "2/3", 0.0492], ["Au", "2d", "1/3", "2/3", 0.75], ["As", "4f", "1/3", "2/3", 0.6236]], "relaxed_in": "r²SCAN+rVV10", "starting_structure": "a calculated one, made by putting other elements into a structure from the Materials Project or the Crystallography Open Database and relaxing it with the learned potential PET-OMat"}, "values": {"gap_slope_with_pressure_meV_per_GPa": 108, "gap_slope_with_log_volume_eV": -1.96, "least_direct_gap_slope_with_log_volume_eV": -2.63, "hydrostatic_bulk_modulus_GPa": 18.2}, "ground_state": {"method": "r²SCAN+rVV10", "program": "dft", "energy_above_hull_meV_per_atom": 0, "band_gap_eV": 0.41, "band_gap_with_spin_orbit_eV": 0.41, "magnetic_order": "none"}, "notes_on_the_results": {"notes": ["With 2% less and more volume (steps of 0.02 in ln V), and the shape and atoms relaxed, the pressure changes by +0.38 and −0.35 GPa, which is a bulk modulus of 18.2 GPa. Each 1% of volume changes a by 0.35% and c by 0.30%.", "The r²SCAN+rVV10 gap changes by +39 meV when squeezed and by −39 meV when stretched, so dE/d ln V is −1.96 eV and dE/dP is 107.8 meV per GPa.", "The least direct gap changes by +53 meV when squeezed and by −52 meV when stretched, so its dE/d ln V is −2.63 eV and its dE/dP is 144.7 meV per GPa.", "In this method a strain lowers the structure's energy, so it is mechanically unstable, and these results are for it with its symmetry kept.", "The remaining notes are on the crystal's structure and ground state.", "In r²SCAN+rVV10, a gap as narrow as this crystal's is often half the real one, or less."]}, "run_times": {"this_property": ["r²SCAN+rVV10 relaxation in a fixed cell, 5 runs (16 atoms, 98 k-points): from 10 s (1 step) to 53 s (4 steps) on 16 vCPUs (Intel Xeon), summing to 2.2 min.", "r²SCAN+rVV10 single point with band energies, 3 runs (16 atoms, 54 k-points, bands at 21 k-points): 11 to 14 s each on 16 vCPUs (Intel Xeon), summing to 37 s.", "Together these used 45 vCPU-minutes."]}}